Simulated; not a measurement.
{"formula": "CaBiCuS3", "space_group": "P2_1/m", "property": "infrared spectrum", "method": {"name": "r²SCAN, from the harmonic vibrations at Γ and the Born charges", "program": "dft", "known_error": "In our tests of r²SCAN on 200 measured infrared and Raman lines of 41 crystals, half of the frequencies were within 1.6% and nine in ten within 7%, soft ones worst, but no intensity was compared with a measurement."}, "notes": ["By symmetry, the optical modes are 12Ag + 6Bg, seen in Raman spectra alone; and 5Au + 10Bu, seen in infrared spectra alone.", "Only a few kinds of bond are examined in naming a mode's motion, so it may also stretch others.", "The lines are at their harmonic, transverse frequencies. Stability away from Γ wasn't calculated. Intensities are areas, averaged over directions and for a mole of the formula as it's written. A relative one has the largest as 100, and is null where symmetry forbids the line. Brackets give the direction of the field that is absorbed. Only the main shares of the kinetic energy are given.", "The remaining notes are on the crystal's structure and ground state.", "r²SCAN puts Cu's and Ag's filled d levels too high, so such a compound's gap is typically 0.6 to 1.1 eV too narrow, and can close.", "With spin–orbit coupling a gap in r²SCAN is usually too narrow, so it needn't be nearer the real one than the gap without."], "caution": "Some of these results are doubtful; see the notes after them.", "structure": {"cell": {"a": 8.256, "b": 3.881, "c": 8.512, "beta": 101.06}, "sites": [["Ca", "2e", 0.1717, 0.25, 0.2329], ["Bi", "2e", 0.6644, 0.25, 0.1734], ["Cu", "2e", 0.0818, 0.25, 0.5799], ["S", "2e", 0.099, 0.25, 0.8647], ["S", "2e", 0.5873, 0.25, 0.8367], ["S", "2e", 0.789, 0.25, 0.5041]], "relaxed_in": "r²SCAN", "starting_structure": "a calculated one from the Alexandria database"}, "values": {"infrared_active_lines": 15, "strongest_line_cm-1": 145, "its_intensity_km_per_mol": 802, "total_intensity_km_per_mol": 3432, "highest_polar_longitudinal_frequency_cm-1": 289, "lines": [{"frequency_cm-1": 46, "symmetry": "Bg", "relative_intensity": null, "raman_active": true, "kinetic_energy": "Bi 96%"}, {"frequency_cm-1": 46, "symmetry": "Ag", "relative_intensity": null, "raman_active": true, "kinetic_energy": "Bi 79%"}, {"frequency_cm-1": 50, "symmetry": "Au (∥ b)", "relative_intensity": 1, "raman_active": false, "kinetic_energy": "Cu 62%, Bi 26%"}, {"frequency_cm-1": 60, "symmetry": "Bu (⊥ b)", "relative_intensity": 0, "raman_active": false, "kinetic_energy": "Cu 58%, S 20%"}, {"frequency_cm-1": 77, "symmetry": "Ag", "relative_intensity": null, "raman_active": true, "kinetic_energy": "Bi 69%, Ca 18%"}, {"frequency_cm-1": 82, "symmetry": "Au (∥ b)", "relative_intensity": 46, "raman_active": false, "kinetic_energy": "S 43%, Ca 26%, Bi 22%"}, {"frequency_cm-1": 82, "symmetry": "Bu (⊥ b)", "relative_intensity": 2, "raman_active": false, "kinetic_energy": "Cu 63%, Bi 30%"}, {"frequency_cm-1": 90, "symmetry": "Bg", "relative_intensity": null, "raman_active": true, "kinetic_energy": "Cu 48%, S 29%, Ca 22%"}, {"frequency_cm-1": 95, "symmetry": "Ag", "relative_intensity": null, "raman_active": true, "kinetic_energy": "Cu 80%"}, {"frequency_cm-1": 112, "symmetry": "Ag", "relative_intensity": null, "raman_active": true, "kinetic_energy": "Cu 93%"}, {"frequency_cm-1": 115, "symmetry": "Bu (⊥ b)", "relative_intensity": 48, "raman_active": false, "kinetic_energy": "S 41%, Bi 24%, Ca 22%"}, {"frequency_cm-1": 117, "symmetry": "Bg", "relative_intensity": null, "raman_active": true, "kinetic_energy": "Ca 45%, Cu 29%, S 24%"}, {"frequency_cm-1": 144, "symmetry": "Au (∥ b)", "relative_intensity": 27, "raman_active": false, "kinetic_energy": "S 70%, Ca 19%", "motion": "stretches Cu–S"}, {"frequency_cm-1": 145, "symmetry": "Bu (⊥ b)", "relative_intensity": 100, "raman_active": false, "kinetic_energy": "Ca 59%, S 39%"}, {"frequency_cm-1": 148, "symmetry": "Ag", "relative_intensity": null, "raman_active": true, "kinetic_energy": "Ca 50%, S 33%"}, {"frequency_cm-1": 149, "symmetry": "Ag", "relative_intensity": null, "raman_active": true, "kinetic_energy": "S 73%, Ca 26%"}, {"frequency_cm-1": 161, "symmetry": "Bu (⊥ b)", "relative_intensity": 95, "raman_active": false, "kinetic_energy": "Ca 65%, S 34%"}, {"frequency_cm-1": 161, "symmetry": "Bg", "relative_intensity": null, "raman_active": true, "kinetic_energy": "S 74%, Ca 22%"}, {"frequency_cm-1": 164, "symmetry": "Au (∥ b)", "relative_intensity": 80, "raman_active": false, "kinetic_energy": "S 53%, Ca 44%", "motion": "stretches Cu–S"}, {"frequency_cm-1": 171, "symmetry": "Ag", "relative_intensity": null, "raman_active": true, "kinetic_energy": "Ca 77%"}, {"frequency_cm-1": 199, "symmetry": "Bu (⊥ b)", "relative_intensity": 3, "raman_active": false, "kinetic_energy": "S 67%, Ca 16%"}, {"frequency_cm-1": 204, "symmetry": "Ag", "relative_intensity": null, "raman_active": true, "kinetic_energy": "S 87%"}, {"frequency_cm-1": 206, "symmetry": "Bu (⊥ b)", "relative_intensity": 12, "raman_active": false, "kinetic_energy": "S 63%, Cu 18%", "motion": "stretches Cu–S"}, {"frequency_cm-1": 208, "symmetry": "Bg", "relative_intensity": null, "raman_active": true, "kinetic_energy": "S 84%", "motion": "stretches Cu–S"}, {"frequency_cm-1": 208, "symmetry": "Au (∥ b)", "relative_intensity": 4, "raman_active": false, "kinetic_energy": "S 99%"}, {"frequency_cm-1": 215, "symmetry": "Bu (⊥ b)", "relative_intensity": 2, "raman_active": false, "kinetic_energy": "S 87%", "motion": "stretches Cu–S"}, {"frequency_cm-1": 217, "symmetry": "Bg", "relative_intensity": null, "raman_active": true, "kinetic_energy": "S 87%", "motion": "stretches Cu–S"}, {"frequency_cm-1": 218, "symmetry": "Ag", "relative_intensity": null, "raman_active": true, "kinetic_energy": "S 87%"}, {"frequency_cm-1": 236, "symmetry": "Ag", "relative_intensity": null, "raman_active": true, "kinetic_energy": "S 91%"}, {"frequency_cm-1": 258, "symmetry": "Bu (⊥ b)", "relative_intensity": 4, "raman_active": false, "kinetic_energy": "S 98%"}, {"frequency_cm-1": 269, "symmetry": "Ag", "relative_intensity": null, "raman_active": true, "kinetic_energy": "S 97%", "motion": "stretches Cu–S"}, {"frequency_cm-1": 274, "symmetry": "Bu (⊥ b)", "relative_intensity": 4, "raman_active": false, "kinetic_energy": "S 99%"}, {"frequency_cm-1": 284, "symmetry": "Ag", "relative_intensity": null, "raman_active": true, "kinetic_energy": "S 97%"}]}, "ground_state": {"method": "r²SCAN", "program": "dft", "energy_above_hull_meV_per_atom": 57, "magnetic_order": "none"}, "notes_on_the_results": {"notes": ["The second strongest line, at 161 cm⁻¹, is 95% as strong as the strongest, so a small error could make them change places.", "The Born charges, as means over directions and each element's atoms, are 3.05 for Ca, 4.84 for Bi, 0.54 for Cu and −2.81 for S. A line's dipole needn't follow from the mean Born charges, since their principal values run from 2.52 to 3.83 for Ca, from 2.56 to 6.30 for Bi and from −3.68 to −1.26 for S.", "Spin–orbit coupling more than halves the gap in r²SCAN, so these values, which leave it out, may be far off."]}, "run_times": {"this_property": ["r²SCAN DFPT Γ-point phonons, permittivity and Born charges with their ground state (12 atoms, 80 k-points, further k-points of its own for the field's response): 1.8 min on 16 vCPUs (Intel Xeon)."]}}